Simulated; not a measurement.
{"formula": "ScMg2Pd2Ga", "space_group": "Pmc2_1", "property": "Bader charges", "method": {"name": "r²SCAN, with Bader's analysis of the density", "program": "our DFT code", "known_error": "In our tests on over 100 crystals, our DFT code's and VASP's mean charges of an element differed by 0.01 e in the median, and by about 0.3 e at most, in perchlorates, where our DFT code's match a calculation with all the electrons."}, "notes": ["Sites are numbered by element in the order of the structure's list, and are given only where an element's atoms differ by 0.05 e or more.", "A Bader charge is not an oxidation state: in a salt it's usually smaller, and in an alloy it also counts how the atoms share the space.", "Our own script averages the atoms' charges, and gives any maximum of the density on a bond between two like atoms of a non-metal or metalloid to those atoms.", "Electrons between the atoms, as in an electride, count as an atom's unless the density has a maximum there."], "structure": {"cell": {"a": 3.816, "b": 8.299, "c": 6.806}, "sites": [["Sc", "2a", 0, 0.0775, 0], ["Mg", "2a", 0, 0.3172, 0.4009], ["Mg", "2b", 0.5, 0.4208, 0.0766], ["Pd", "2a", 0, 0.3707, 0.7874], ["Pd", "2b", 0.5, 0.1067, 0.2979], ["Ga", "2b", 0.5, 0.1862, 0.6775]], "relaxed_in": "r²SCAN", "starting_structure": "a calculated one from the Alexandria database"}, "values": {"mean_charges_e": {"Sc": 1.61, "Mg": 1.5, "Pd": -2.23, "Ga": -0.15}, "charges_of_unlike_sites_e": {"Pd1": -2.3, "Pd2": -2.15}, "mean_basin_volumes_Å3": {"Sc": 11.6, "Mg": 6.9, "Pd": 32.0, "Ga": 18.5}}, "ground_state": {"method": "r²SCAN", "program": "our DFT code", "energy_above_hull_meV_per_atom": 55, "magnetic_order": "none"}, "run_times": {"this_property": ["Our DFT code, r²SCAN single point with Bader charges (12 atoms, 420 k-points): 56 s on 16 vCPUs (Intel Xeon)."]}}